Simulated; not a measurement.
{"formula": "ZrSi2", "space_group": "Cmcm", "property": "lattice thermal conductivity", "of": {"temperature_K": 600}, "method": {"name": "the phonons' Boltzmann equation with three-phonon, four-phonon and isotope scattering but none by electrons, and wave-like tunnelling between branches, on forces from r²SCAN", "program": "The DFT code, phono3py 4.13 and FourPhonon 1.3, with our own scripts for the force constants", "known_error": "In our test on six metals, against the lattice's part in published calculations that have the electrons' scattering, three came within 15% and three were about 2 to 4 times too high, and four carbides and nitrides that we checked for their high values were 4 to 9 times too high."}, "notes": ["The conductivity is a mean over directions, for the perfect lattice as it is at 0 K, whether or not that survives to this temperature.", "The force constants were fitted to the forces in 156 randomly displaced supercells, without the long-range forces of Born charges, which need a gap.", "In r²SCAN the crystal has no gap, or one of under 0.1 eV. Heat that electrons carry, which is most of a good metal's, is left out, and so is their scattering of phonons. In our test, InAs, InSb and black phosphorus, whose calculated gaps are under 0.1 eV, came within 13% of their measured conductivities. Cu, TiC and θ-TaN came within 15% of the lattice's part in published calculations that have that scattering, but W was 4 times as high. Al was about 2 to 3.5 times as high as published even without it.", "The strongest bonds set the cubic forces' share, which says little of a loosely held atom.", "The carriers' medians are weighted by the heat that each mode carries, and that of the free path needn't be the product of the other two. These medians follow whichever modes still carry the heat, so more scattering can raise them.", "The carriers' speed along a direction is only its part that way, and the figures that name no direction are of the mean.", "Branches are counted from the lowest at each wavevector.", "The phonons' mesh has 1,734 wavevectors, and a listed mode's share of the heat is that of all its equivalent wavevectors together. The modes nearest Γ also stand for the longer waves that the mesh misses, so their shares, and those of the lowest frequencies, depend on the mesh.", "Tunnelling between branches is in the conductivity, and is left out of the shares of the heat and of the medians. Tunnelling isn't calculated again for any figure in grains, with one isotope or without four-phonon scattering.", "The grains' walls are taken to scatter every phonon.", "The heat capacity and the diffusivity too are the vibrations' alone.", "The supercells' electrons are smeared by 0.2 eV, which weakens any anomaly that comes from the Fermi surface.", "Wavevectors q are in the reciprocal axes of the conventional cell."], "caution": "Some of these results are doubtful; see the notes after them.", "values": {"conductivity_W_per_m_K": 11, "conductivity_by_axis_W_per_m_K": {"a": 12, "b": 6.4, "c": 14}, "isotopically_pure_conductivity_W_per_m_K": 11, "conductivity_in_100_nm_grains_W_per_m_K": 7.7, "lattice_thermal_diffusivity_mm2_per_s": 4.5, "isochoric_heat_capacity_MJ_per_m3_K": 2.39, "heat_carriers": {"median_free_path_nm": 20, "median_speed_km_per_s": 3.7, "median_lifetime_ps": 5.0, "percent_of_heat_capacity_that_carries_half_the_heat": 2.5}, "heat_carriers_along_the_best_direction": {"median_speed_km_per_s": 2.8, "median_lifetime_ps": 4.4, "percent_of_heat_capacity_that_carries_half_the_heat": 2.8}, "heat_carriers_along_the_worst_direction": {"median_speed_km_per_s": 3.4, "median_lifetime_ps": 11, "percent_of_heat_capacity_that_carries_half_the_heat": 0.28}, "frequency_below_which_heat_is_carried_cm-1": {"50%": 125, "90%": 240}, "percent_of_heat_by_frequency_cm-1": {"0 to 50": 18, "50 to 100": 23, "100 to 150": 21, "150 to 200": 19, "200 to 250": 11, "250 to 300": 5, "over 300": 3}, "percent_of_heat_by_branch": {"1": 24, "2": 16, "3": 26, "4": 6, "5": 7, "6": 3, "7 to 18": 18}, "modes_that_carry_the_most_heat": [{"branch": 3, "at": "q = (1/17, 0, 0)", "equivalent_wavevectors": 2, "frequency_cm-1": 37, "speed_km_per_s": 7.0, "lifetime_ps": 84, "percent_of_heat": 2.8}, {"branch": 3, "at": "q = (0, 0, 1/17)", "equivalent_wavevectors": 2, "frequency_cm-1": 41, "speed_km_per_s": 7.6, "lifetime_ps": 63, "percent_of_heat": 2.5}, {"branch": 3, "at": "q = (0, 1/3, 0)", "equivalent_wavevectors": 2, "frequency_cm-1": 46, "speed_km_per_s": 6.0, "lifetime_ps": 52, "percent_of_heat": 2.0}, {"branch": 1, "at": "q = (1/17, 0, 1/17)", "equivalent_wavevectors": 4, "frequency_cm-1": 31, "speed_km_per_s": 4.0, "lifetime_ps": 73, "percent_of_heat": 1.5}, {"branch": 1, "at": "q = (1/17, 1/3, 0)", "equivalent_wavevectors": 4, "frequency_cm-1": 34, "speed_km_per_s": 3.7, "lifetime_ps": 61, "percent_of_heat": 1.4}, {"branch": 3, "at": "q = (1/17, 1/3, 0)", "equivalent_wavevectors": 4, "frequency_cm-1": 65, "speed_km_per_s": 6.9, "lifetime_ps": 17, "percent_of_heat": 1.3}, {"branch": 3, "at": "q = (0, 1/3, 1/17)", "equivalent_wavevectors": 4, "frequency_cm-1": 64, "speed_km_per_s": 6.9, "lifetime_ps": 16, "percent_of_heat": 1.2}, {"branch": 3, "at": "q = (1/17, 1/3, 1/17)", "equivalent_wavevectors": 8, "frequency_cm-1": 78, "speed_km_per_s": 7.2, "lifetime_ps": 8.3, "percent_of_heat": 1.2}], "heat_capacity_weighted_anharmonic_linewidth_percent_of_frequency": 1.4, "cubic_forces_at_classical_thermal_displacements_percent_of_harmonic": 20, "four_phonon_percent_of_heat_carrying_phonons_scattering": 11, "tunnelling_percent_of_conductivity": 2}, "structure": {"cell": {"a": 3.684, "b": 14.891, "c": 3.666}, "sites": [["Zr", "4c", 0, 0.106, 0.25], ["Si", "4c", 0, 0.4484, 0.25], ["Si", "4c", 0, 0.7498, 0.25]], "relaxed_in": "r²SCAN", "starting_structure": "a measured one from the Crystallography Open Database"}, "ground_state": {"method": "r²SCAN", "program": "dft", "energy_above_hull_meV_per_atom": 0, "magnetic_order": "none"}, "notes_on_the_results": {"notes": ["The conductivity would be 24% higher without four-phonon scattering, and unchanged in the relaxation-time approximation. The rise without four-phonon scattering is more than those collisions' share suggests, partly since it rests on modes with little other scattering, which are sampled coarsely.", "Our own correction for the longest sound waves, which phono3py's mesh samples poorly, gives 8% of the conductivity.", "A separate calculation of its harmonic spectrum, by frozen waves, found no imaginary mode at its own wavevectors."]}, "run_times": {"this_property": ["Drawing of randomly displaced supercells: 1 s on 4 vCPUs (Intel Xeon).", "r²SCAN single point, 154 runs: from 4 s (18 atoms, 60 k-points) to 33 s (30 atoms, 42 k-points) on 16 vCPUs, summing to 26 min.", "r²SCAN single point, 6 runs (18 atoms, 45 k-points): 8 to 19 s each on 4 vCPUs, summing to 85 s.", "phono3py and FourPhonon, phonon Boltzmann transport with three-phonon scattering and randomly sampled four-phonon processes, after a fit of force constants to given forces (6 atoms, 1,734 three-phonon q-points): 3.4 min on 16 vCPUs (Intel Xeon).", "Together these used 7.9 vCPU-hours."]}}